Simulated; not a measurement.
{"formula": "C32H28CaO14PbS4", "space_group": "C2/m", "property": "surface energy and band edges", "of": {"face": "(2 0 -1)", "terminations": ["Ca, with S at 0.43 Å beneath it as cut", "S, with 4 H at 0.11 Å beneath it as cut"]}, "method": {"name": "r²SCAN+rVV10 on a slab", "program": "dft"}, "notes": ["The slab's two sides differ, so its energy and stress are their means, and any pair of numbers is in the order of the terminations.", "The slab is bare and stoichiometric. A learned potential (PET-OMat) chose its cut.", "The values leave out spin–orbit coupling.", "The remaining notes are on the crystal's structure and ground state.", "The gap in r²SCAN+rVV10 is typically 20 to 30% too narrow, by our tests."], "caution": "Some of these results are doubtful; see the notes after them.", "structure": {"cell": {"a": 11.101, "b": 23.36, "c": 8.164, "beta": 128.5}, "sites": [["Ca", "2a", 0, 0, 0], ["Pb", "2c", 0, 0, 0.5], ["H", "8j", 0.042, 0.4426, 0.184], ["H", "8j", -0.0078, 0.2604, 0.8326], ["H", "8j", -0.0279, 0.4472, 0.3321], ["H", "8j", 0.1178, 0.1252, 0.1384], ["H", "8j", 0.1356, 0.4026, 0.4187], ["H", "8j", 0.1379, 0.3393, 0.0989], ["H", "8j", 0.245, 0.2966, 0.6063], ["C", "8j", 0.073, 0.442, 0.3395], ["C", "8j", 0.0783, 0.2857, 0.8423], ["C", "8j", 0.1119, 0.2745, 0.7074], ["C", "8j", 0.1547, 0.0896, 0.8521], ["C", "8j", 0.1581, 0.3293, 0.9881], ["C", "8j", 0.2009, 0.1504, 0.1412], ["C", "8j", 0.2216, 0.3057, 0.7142], ["C", "8j", 0.2329, 0.1383, 1.0043], ["O", "4i", 0.2621, 0, 0.3033], ["O", "8j", 0.0424, 0.0652, 0.829], ["O", "8j", 0.0977, 0.1939, 0.4704], ["O", "8j", 0.2048, 0.0751, 0.757], ["S", "4h", 0, 0.2249, 0.5], ["S", "4i", 0.2969, 0, 0.5154]], "relaxed_in": "r²SCAN+rVV10", "starting_structure": "a measured one from the Crystallography Open Database", "slab": {"atoms": 240, "thickness_A": 16.6, "surface_cell": {"a": 12.81, "b": 13.32, "gamma": 118.7}}}, "values": {"mean_surface_energy_J_per_m2": null, "ionisation_energy_eV": null, "electron_affinity_eV": null}, "ground_state": {"method": "r²SCAN+rVV10", "program": "dft", "energy_above_hull_meV_per_atom": 217, "magnetic_order": "none"}, "notes_on_the_results": {"notes": ["As cut, the slab has an electric field inside, from a polar cut or from charge that passes between its sides, and it wasn't relaxed. Another termination of this face needn't have one. Such a field tilts a slab's levels, and makes its energy depend on its thickness. So its figures are unreliable, and none is given as a value.", "The cut breaks 2.0 Ca–O (2.30 to 2.37 Å) bonds per nm², besides 1.3 Pb–S (3.22 Å) contacts, for the two new faces together."], "on_the_method": {"known_error": "None applies, since it gives no value."}}, "run_times": {"this_property": ["The learned potential PET-OMat, first guess at the structure, which DFT may not use (80 atoms): 17 s on 4 vCPUs (Intel Xeon).", "The learned potential PET-OMat, screening and relaxations of candidate slabs, 4 runs: from 9 s (at most 128 atoms) to 21 min (at most 200 atoms, 7 faces) on 16 vCPUs (AMD EPYC), summing to 38 min.", "r²SCAN+rVV10 relaxation in a fixed cell, 4 runs (4 k-points, cell with vacuum): from 25 s (80 atoms, 8 steps) to 46 s (160 atoms, 7 steps) on 16 vCPUs (AMD EPYC), summing to 2.4 min.", "r²SCAN+rVV10 single point, 13 runs: from 9 s (80 atoms, 20 k-points) to 5.1 min (240 atoms, 25 k-points, cell with vacuum) on 16 vCPUs, summing to 18 min.", "r²SCAN+rVV10 single point with band energies, 4 runs: from 6 s (80 atoms, 9 k-points, bands at 1 k-point) to 73 s (160 atoms, 9 k-points, bands at 20 k-points, cell with vacuum) on 16 vCPUs (AMD EPYC), summing to 2.5 min.", "HSE06 single point with band energies (80 atoms, 12 k-points, bands at 3 k-points): 32 s on 32 vCPUs (AMD EPYC).", "HSE06 single point, 2 runs (80 atoms, 4 k-points, cell with vacuum): 46 to 52 s each on 16 vCPUs (AMD EPYC).", "Together these used 17 vCPU-hours.", "These runs were for 4 cuts of its faces together."]}}